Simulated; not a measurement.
{"material": "amorphous Ga₀.₈Nd₀.₂O₁.₅ on monolayer WSe₂", "family": "amorphous insulators on monolayer channels", "design": {"channel": "WSe2", "host": "Ga", "guest": "Nd", "share": 0.2, "nitrogen": 0}, "what": "one periodic stack of amorphous Ga₀.₈Nd₀.₂O₁.₅ and monolayer WSe₂, with two interfaces", "formula": "Ga43Nd11W12H8O85Se24", "method": "A stack is periodic, with one perfect trigonal prismatic sheet of 12 formula units between the two faces of a film of the insulator. The film was melted and quenched alone by the learned potential PET-MAD, with every mass set to 25 u, and four hydrogens on each face, which extra anions balance (two H₂O in an oxide). Restraints kept it within 21 Å, the anions apart, and each hydrogen on an anion near its face. That potential, with D3's dispersion, laid the sheet on the film and set the stack's height. Then r²SCAN+rVV10 relaxed its atoms for up to about eight steps at Γ, and r²SCAN at one other k-point lined up the sheet and the film's middle by the potentials at their atoms. The insulator's edges are medians over 6 cells of the glass alone, which PET-MAD quenched and r²SCAN relaxed. They are from PBE0 with 1/ε∞ of exact exchange, in one snapshot of PET-MAD's zero-point and 300 K vibrations. The sheet is cut from the 2H crystal, as r²SCAN+rVV10 relaxes that. Its edges are the free sheet's in HSE06, each moved as spin–orbit coupling moves r²SCAN's. The code is our DFT code, but for the crystal, the spin–orbit shifts and the glass's ε∞, which are VASP's.", "check_against_measurements": {"summary": "This method failed its check, against 20 barriers for holes by photoemission on MoS₂ and WS₂ of one or more layers. A change of insulator was 1.31 eV off (root mean square), where 0.5 was allowed and predicting no change gives 1.28. The values were 1.0 eV off, and the worst, one each of TiO₂ and ZnO, 2.5 eV. Three changes of channel on silica were 0.95 eV off, against 0.57. Six conduction edges by internal photoemission were from 0.4 eV too low to 1.4 eV too high. These figures are from before hydrogen was tethered to the anions in the melt. The channel's gap, which the barrier for electrons subtracts, is unchecked, as are the density, the permittivity and the bonds.", "properties": {}}, "known_limit": "Where our DFT code holds a lanthanide's 4f shell in the core, it uses pslibrary's PAW files with an added f projector. That projector was set by agreement with VASP, so a repeat in VASP isn't wholly independent.", "caveats": ["The barriers rest on the dipoles of the film's faces, which the potential and the assumed amount of hydrogen set, and the standard errors leave that out. The potential feels no long-range field, and nothing keeps a film unpolarised. So a stack's barriers are for the film's middle, between faces whose own can differ by 2 eV. An insulator that is grown on a sheet may meet it quite differently, and its screening of the sheet's gap isn't included.", "A stack has a gap if r²SCAN gives it over 0.3 eV at its one k-point. The others are averaged in, and the mean is unsound if they are the majority.", "The learned potential treated Nd as La. DFT has Nd with its 4f shell in the core, so the edges leave out any 4f levels.", "By our own rule, a cell is partly crystallised if its cations' strongest Bragg peak is over half a perfect crystal's. Glassy ones have 0.15 to 0.4 of it, and some lie between.", "The hybrid's gaps of these glasses can miss those of real films by about 2 eV either way. Silica's is 9.9 eV against a measured 8.9 (Afanas'ev and Stesmans, 2000).", "The quick quench leaves defects in some films, such as molecules of water, or silicon with under four anions."], "this_stack": {"electron_barrier_ev": 0.249, "hole_barrier_ev": 3.01, "r2scan_gap_at_one_k_point_ev": 2.257}, "mean_of_all_stacks": {"electron_barrier_ev": 0.267, "hole_barrier_ev": 2.991, "percent_with_a_gap": 100.0}, "partly_crystallised": false, "strongest_bragg_peak_of_the_cations": 0.213, "closest_pair_across_without_hydrogen": {"atoms": "Se–O", "angstrom": 2.99}, "hydrogens_on_no_anion": 0, "oxygens_with_two_or_more_hydrogens": 0, "quench_ps": 15.3, "structure_from_learned_potential": {"lattice_angstrom": [[11.424, 0.0, 0.0], [-5.712, 9.894, 0.0], [0.0, 0.0, 25.779]], "sites_fractional": [["W", 0.1712, 0.6503, 0.0663], ["Se", 0.8387, 0.316, 0.0023], ["Se", 0.8368, 0.3158, 0.1311], ["W", 0.338, 0.9833, 0.0661], ["Se", 0.0048, 0.6485, 0.0011], ["Se", 0.0048, 0.65, 0.1307], ["W", 0.1719, 0.1495, 0.0666], ["Se", 0.8383, 0.8164, 0.0011], ["Se", 0.8401, 0.8156, 0.1283], ["W", 0.3378, 0.4826, 0.0666], ["Se", 0.0065, 0.1506, 0.0025], ["Se", 0.0042, 0.1486, 0.1312], ["W", 0.5026, 0.8146, 0.0669], ["Se", 0.1697, 0.4817, 0.0027], ["Se", 0.1714, 0.4836, 0.1312], ["W", 0.5045, 0.3159, 0.0661], ["Se", 0.1728, 0.9844, 0.0012], ["Se", 0.1714, 0.9824, 0.1307], ["W", 0.6707, 0.6481, 0.0656], ["Se", 0.3377, 0.3161, 0.0017], ["Se", 0.3387, 0.3165, 0.1307], ["W", 0.8392, 0.9839, 0.0657], ["Se", 0.5035, 0.6482, 0.0022], ["Se", 0.5054, 0.6492, 0.1306], ["W", 0.6703, 0.1504, 0.0661], ["Se", 0.3376, 0.8159, 0.0017], ["Se", 0.3377, 0.8167, 0.1312], ["W", 0.8381, 0.483, 0.0662], ["Se", 0.5044, 0.1498, 0.0012], ["Se", 0.5045, 0.1498, 0.1309], ["W", 0.0071, 0.8165, 0.0652], ["Se", 0.6715, 0.482, 0.0013], ["Se", 0.671, 0.4829, 0.1305], ["W", 0.0042, 0.3153, 0.0671], ["Se", 0.6687, 0.9811, 0.0029], ["Se", 0.6715, 0.984, 0.1298], ["O", 0.0557, 0.8258, 0.5352], ["O", 0.1465, 0.9825, 0.3253], ["Ga", 0.8007, 0.0611, 0.7835], ["Ga", 0.3874, 0.6901, 0.8385], ["O", 0.9388, 0.058, 0.7457], ["Ga", 0.8077, 0.2902, 0.4016], ["O", 0.5094, 0.7446, 0.5107], ["Nd", 0.0348, 0.3704, 0.8627], ["O", 0.3782, 0.8542, 0.4542], ["O", 0.2181, 0.9565, 0.8347], ["Ga", 0.0965, 0.3633, 0.457], ["Ga", 0.7617, 0.4102, 0.5821], ["Ga", 0.678, 0.9749, 0.8798], ["O", 0.2313, 0.0387, 0.7302], ["Ga", 0.3028, 0.4972, 0.2996], ["Nd", 0.4333, 0.0399, 0.7875], ["O", 0.3326, 0.5187, 0.689], ["O", 0.9128, 0.464, 0.3752], ["O", 0.2757, 0.5523, 0.8832], ["O", 0.8297, 0.4906, 0.7683], ["O", 0.5407, 0.5243, 0.5038], ["Nd", 0.6487, 0.6926, 0.3048], ["O", 0.8891, 0.0089, 0.3696], ["O", 0.291, 0.2893, 0.763], ["O", 0.8756, 0.717, 0.3495], ["Ga", 0.6492, 0.4357, 0.4687], ["O", 0.5322, 0.527, 0.6053], ["Ga", 0.45, 0.3752, 0.5534], ["O", 0.2068, 0.6588, 0.5415], ["O", 0.1396, 0.7311, 0.38], ["O", 0.447, 0.5048, 0.338], ["O", 0.3301, 0.7953, 0.8075], ["Ga", 0.1583, 0.7816, 0.8163], ["Ga", 0.7153, 0.9897, 0.3685], ["Ga", 0.0228, 0.9424, 0.4959], ["O", 0.8207, 0.4023, 0.882], ["O", 0.5762, 0.2774, 0.82], ["O", 0.3377, 0.2219, 0.512], ["Ga", 0.3328, 0.8165, 0.3847], ["O", 0.1144, 0.4557, 0.6231], ["O", 0.6087, 0.3506, 0.5398], ["O", 0.9832, 0.5791, 0.2847], ["O", 0.3897, 0.76, 0.6231], ["Ga", 0.8089, 0.8699, 0.6303], ["O", 0.5074, 0.3826, 0.421], ["Nd", 0.4345, 0.5832, 0.4267], ["O", 0.9405, 0.245, 0.4218], ["O", 0.1342, 0.4184, 0.3303], ["O", 0.64, 0.0055, 0.7467], ["O", 0.6972, 0.7785, 0.6852], ["O", 0.1161, 0.6799, 0.6644], ["O", 0.9534, 0.847, 0.6468], ["O", 0.4353, 0.619, 0.7848], ["O", 0.294, 0.2398, 0.3628], ["Ga", 0.7375, 0.0961, 0.5958], ["Ga", 0.682, 0.1477, 0.7008], ["O", 0.0542, 0.6172, 0.8457], ["Ga", 0.1656, 0.2178, 0.5311], ["O", 0.2588, 0.3689, 0.4535], ["Ga", 0.9608, 0.1529, 0.6858], ["Ga", 0.7168, 0.9985, 0.2546], ["O", 0.5228, 0.7964, 0.8904], ["O", 0.8711, 0.249, 0.6977], ["Ga", 0.2813, 0.2006, 0.6997], ["Ga", 0.815, 0.744, 0.4222], ["Nd", 0.0692, 0.172, 0.3132], ["Ga", 0.4935, 0.3665, 0.3466], ["O", 0.6238, 0.8867, 0.3151], ["O", 0.6841, 0.0444, 0.5316], ["Nd", 0.0366, 0.6558, 0.4782], ["O", 0.0417, 0.2941, 0.5242], ["O", 0.9263, 0.4986, 0.5466], ["Ga", 0.5591, 0.1015, 0.3087], ["O", 0.6978, 0.8351, 0.2265], ["Ga", 0.6877, 0.9022, 0.5026], ["Ga", 0.9899, 0.3849, 0.5681], ["O", 0.1343, 0.4391, 0.7756], ["Ga", 0.0906, 0.9178, 0.5972], ["O", 0.7072, 0.1509, 0.3549], ["O", 0.5846, 0.0633, 0.8638], ["O", 0.5968, 0.0461, 0.6416], ["Ga", 0.2468, 0.3985, 0.6368], ["O", 0.1326, 0.5302, 0.4395], ["O", 0.3333, 0.0837, 0.4263], ["Ga", 0.9082, 0.0673, 0.437], ["O", 0.8294, 0.1187, 0.9116], ["O", 0.0689, 0.76, 0.7514], ["Nd", 0.4917, 0.7679, 0.7078], ["O", 0.6072, 0.0701, 0.2464], ["O", 0.479, 0.2076, 0.3175], ["Nd", 0.5019, 0.0986, 0.4829], ["O", 0.8968, 0.0989, 0.2616], ["Nd", 0.8316, 0.7035, 0.7268], ["O", 0.0093, 0.8439, 0.4325], ["Ga", 0.0571, 0.8326, 0.3631], ["O", 0.8354, 0.23, 0.8082], ["Ga", 0.1146, 0.5481, 0.3662], ["O", 0.817, 0.2805, 0.596], ["Nd", 0.1158, 0.0833, 0.8089], ["Ga", 0.1935, 0.8629, 0.6987], ["Ga", 0.3751, 0.7945, 0.5225], ["O", 0.6095, 0.5008, 0.7285], ["Ga", 0.4075, 0.9388, 0.6275], ["O", 0.5845, 0.2253, 0.719], ["Ga", 0.3146, 0.2393, 0.437], ["O", 0.7022, 0.997, 0.4389], ["O", 0.7436, 0.4768, 0.6437], ["O", 0.8275, 0.6817, 0.8261], ["O", 0.7217, 0.8177, 0.5678], ["O", 0.4025, 0.966, 0.3441], ["Ga", 0.5714, 0.4444, 0.6602], ["O", 0.6672, 0.4828, 0.3172], ["O", 0.323, 0.6594, 0.3631], ["O", 0.6553, 0.7191, 0.3978], ["O", 0.4165, 0.6396, 0.2574], ["O", 0.4125, 0.9545, 0.5546], ["Ga", 0.8723, 0.5473, 0.8393], ["O", 0.2414, 0.9476, 0.6321], ["Ga", 0.6415, 0.3748, 0.7605], ["Ga", 0.2055, 0.6489, 0.6129], ["O", 0.0676, 0.0483, 0.5618], ["Ga", 0.2988, 0.4536, 0.7579], ["O", 0.3763, 0.9062, 0.7039], ["O", 0.1401, 0.2284, 0.6681], ["O", 0.2503, 0.3438, 0.2566], ["O", 0.4062, 0.2931, 0.65], ["O", 0.2833, 0.3692, 0.5712], ["O", 0.0841, 0.2081, 0.8641], ["Nd", 0.0093, 0.4872, 0.7203], ["O", 0.6965, 0.2996, 0.45], ["Ga", 0.5784, 0.6527, 0.5544], ["O", 0.8021, 0.598, 0.4593], ["Ga", 0.7046, 0.2422, 0.8501], ["O", 0.8529, 0.0503, 0.6305], ["O", 0.7637, 0.9291, 0.8311], ["O", 0.8401, 0.8942, 0.4763], ["Ga", 0.8442, 0.5422, 0.3294], ["Ga", 0.3192, 0.0815, 0.3534], ["O", 0.0829, 0.1146, 0.4642], ["H", 0.0008, 0.6401, 0.2563], ["H", 0.414, 0.7208, 0.2652], ["H", 0.3022, 0.3568, 0.2255], ["H", 0.7739, 0.859, 0.204], ["H", 0.3286, 0.5235, 0.9028], ["H", 0.4709, 0.7952, 0.9204], ["H", 0.9063, 0.1101, 0.9], ["H", 0.8002, 0.7244, 0.8518]]}, "structure_after_r2scan": {"lattice_angstrom": [[11.424, 0.0, 0.0], [-5.712, 9.894, 0.0], [0.0, 0.0, 25.779]], "sites_fractional": [["W", 0.1638, 0.6185, 0.066], ["Se", 0.8311, 0.2869, 0.0018], ["Se", 0.8303, 0.2857, 0.1317], ["W", 0.3322, 0.9536, 0.066], ["Se", 0.9975, 0.6179, 0.0007], ["Se", 0.9982, 0.6194, 0.1308], ["W", 0.1639, 0.1188, 0.0663], ["Se", 0.8312, 0.7857, 0.001], ["Se", 0.833, 0.7848, 0.1294], ["W", 0.331, 0.4523, 0.0663], ["Se", 0.9985, 0.1191, 0.0016], ["Se", 0.9977, 0.1184, 0.1316], ["W", 0.4966, 0.7838, 0.0667], ["Se", 0.1623, 0.4502, 0.0017], ["Se", 0.1637, 0.452, 0.1311], ["W", 0.4979, 0.2853, 0.066], ["Se", 0.1655, 0.9535, 0.0008], ["Se", 0.1649, 0.9521, 0.1307], ["W", 0.6634, 0.6181, 0.0659], ["Se", 0.3307, 0.2855, 0.0014], ["Se", 0.3312, 0.2855, 0.1308], ["W", 0.8322, 0.9532, 0.066], ["Se", 0.4969, 0.618, 0.0013], ["Se", 0.498, 0.6182, 0.1315], ["W", 0.6638, 0.1209, 0.0661], ["Se", 0.3309, 0.7855, 0.0015], ["Se", 0.3304, 0.7856, 0.131], ["W", 0.8314, 0.4527, 0.0663], ["Se", 0.4979, 0.1199, 0.0007], ["Se", 0.4975, 0.1194, 0.1314], ["W", 0.9995, 0.7856, 0.0653], ["Se", 0.6647, 0.452, 0.0011], ["Se", 0.6641, 0.4523, 0.131], ["W", 0.9963, 0.284, 0.0667], ["Se", 0.6628, 0.9516, 0.0026], ["Se", 0.6643, 0.9542, 0.1301], ["O", 0.059, 0.8345, 0.5358], ["O", 0.146, 0.9907, 0.3271], ["Ga", 0.8051, 0.063, 0.7837], ["Ga", 0.3857, 0.7017, 0.8374], ["O", 0.948, 0.0669, 0.7462], ["Ga", 0.8055, 0.2969, 0.4034], ["O", 0.5087, 0.7531, 0.5089], ["Nd", 0.0378, 0.3812, 0.8569], ["O", 0.3776, 0.8746, 0.4565], ["O", 0.2266, 0.9753, 0.8324], ["Ga", 0.0972, 0.3719, 0.4603], ["Ga", 0.7645, 0.4213, 0.5824], ["Ga", 0.6762, 0.9778, 0.879], ["O", 0.2477, 0.0576, 0.7293], ["Ga", 0.3036, 0.5038, 0.3038], ["Nd", 0.4382, 0.049, 0.786], ["O", 0.3392, 0.5315, 0.6876], ["O", 0.9104, 0.4685, 0.3738], ["O", 0.2704, 0.5583, 0.8794], ["O", 0.8377, 0.4959, 0.7633], ["O", 0.5413, 0.5328, 0.505], ["Nd", 0.6454, 0.6953, 0.3081], ["O", 0.9024, 0.031, 0.3702], ["O", 0.2971, 0.3039, 0.7604], ["O", 0.8746, 0.7213, 0.3514], ["Ga", 0.6493, 0.4425, 0.4693], ["O", 0.5357, 0.5402, 0.6056], ["Ga", 0.4528, 0.3844, 0.5558], ["O", 0.2088, 0.6739, 0.5425], ["O", 0.1396, 0.7346, 0.3805], ["O", 0.4475, 0.5121, 0.3415], ["O", 0.3325, 0.811, 0.8073], ["Ga", 0.161, 0.7979, 0.8156], ["Ga", 0.7253, 0.0038, 0.3681], ["Ga", 0.0267, 0.9515, 0.4963], ["O", 0.831, 0.4097, 0.8771], ["O", 0.5823, 0.2833, 0.8175], ["O", 0.3416, 0.231, 0.5135], ["Ga", 0.3345, 0.8228, 0.3878], ["O", 0.1133, 0.466, 0.6241], ["O", 0.6095, 0.3584, 0.5411], ["O", 0.9656, 0.5968, 0.2773], ["O", 0.3925, 0.7681, 0.6242], ["Ga", 0.8081, 0.8772, 0.6308], ["O", 0.5059, 0.3926, 0.4224], ["Nd", 0.4444, 0.5868, 0.4288], ["O", 0.9376, 0.2547, 0.427], ["O", 0.134, 0.4243, 0.3335], ["O", 0.6446, 0.0077, 0.7459], ["O", 0.6995, 0.7846, 0.686], ["O", 0.1178, 0.6864, 0.6669], ["O", 0.9523, 0.8519, 0.6465], ["O", 0.4357, 0.6357, 0.7823], ["O", 0.2934, 0.2464, 0.3631], ["Ga", 0.741, 0.1044, 0.5949], ["Ga", 0.6884, 0.1513, 0.7009], ["O", 0.0583, 0.6323, 0.8438], ["Ga", 0.1685, 0.2252, 0.5336], ["O", 0.2595, 0.3801, 0.4535], ["Ga", 0.9673, 0.1594, 0.6856], ["Ga", 0.7202, 0.9983, 0.2555], ["O", 0.5199, 0.8008, 0.8899], ["O", 0.8775, 0.2559, 0.6969], ["Ga", 0.2924, 0.2154, 0.6971], ["Ga", 0.8189, 0.7493, 0.4234], ["Nd", 0.0738, 0.1763, 0.3124], ["Ga", 0.4916, 0.3711, 0.3478], ["O", 0.632, 0.8927, 0.3172], ["O", 0.6863, 0.0557, 0.5306], ["Nd", 0.0373, 0.667, 0.4804], ["O", 0.0437, 0.3, 0.5273], ["O", 0.9278, 0.5067, 0.5459], ["Ga", 0.5587, 0.1035, 0.3097], ["O", 0.7077, 0.8341, 0.2297], ["Ga", 0.6891, 0.9126, 0.5017], ["Ga", 0.9894, 0.3927, 0.5688], ["O", 0.1372, 0.4508, 0.7731], ["Ga", 0.0918, 0.9237, 0.5981], ["O", 0.7104, 0.1602, 0.355], ["O", 0.5862, 0.0683, 0.86], ["O", 0.6025, 0.0487, 0.6421], ["Ga", 0.2465, 0.4118, 0.6363], ["O", 0.1207, 0.535, 0.4444], ["O", 0.3313, 0.0927, 0.4278], ["Ga", 0.9121, 0.0786, 0.4387], ["O", 0.8251, 0.1183, 0.9122], ["O", 0.0693, 0.7814, 0.751], ["Nd", 0.4975, 0.7784, 0.7069], ["O", 0.6077, 0.0676, 0.2481], ["O", 0.4812, 0.2124, 0.3195], ["Nd", 0.4912, 0.1125, 0.4866], ["O", 0.9005, 0.1025, 0.2608], ["Nd", 0.8375, 0.7029, 0.7218], ["O", 0.0133, 0.85, 0.4335], ["Ga", 0.057, 0.8363, 0.3629], ["O", 0.84, 0.2333, 0.8065], ["Ga", 0.1142, 0.551, 0.3717], ["O", 0.8168, 0.2897, 0.5973], ["Nd", 0.1307, 0.1039, 0.8051], ["Ga", 0.1985, 0.8745, 0.6995], ["Ga", 0.378, 0.8078, 0.5226], ["O", 0.6133, 0.5066, 0.7282], ["Ga", 0.413, 0.9482, 0.6288], ["O", 0.589, 0.2281, 0.7175], ["Ga", 0.3087, 0.2461, 0.4376], ["O", 0.7074, 0.0032, 0.4381], ["O", 0.752, 0.4968, 0.6431], ["O", 0.8242, 0.6824, 0.819], ["O", 0.7198, 0.8284, 0.5682], ["O", 0.401, 0.9696, 0.3454], ["Ga", 0.5768, 0.4589, 0.6596], ["O", 0.6626, 0.4895, 0.3182], ["O", 0.3255, 0.6625, 0.3719], ["O", 0.6603, 0.7272, 0.3996], ["O", 0.4235, 0.645, 0.2623], ["O", 0.4172, 0.9667, 0.5565], ["Ga", 0.8771, 0.5556, 0.8349], ["O", 0.2425, 0.9522, 0.6325], ["Ga", 0.6471, 0.3796, 0.7578], ["Ga", 0.2078, 0.6613, 0.6137], ["O", 0.0715, 0.0559, 0.5631], ["Ga", 0.3037, 0.468, 0.7563], ["O", 0.3812, 0.9154, 0.7048], ["O", 0.1472, 0.2399, 0.6672], ["O", 0.2536, 0.3502, 0.2607], ["O", 0.4184, 0.3011, 0.6467], ["O", 0.2863, 0.3807, 0.5717], ["O", 0.0844, 0.2184, 0.8611], ["Nd", 0.0097, 0.4876, 0.7166], ["O", 0.6876, 0.3015, 0.4502], ["Ga", 0.5776, 0.6636, 0.5542], ["O", 0.8053, 0.6034, 0.4613], ["Ga", 0.7097, 0.2471, 0.848], ["O", 0.8578, 0.0593, 0.6302], ["O", 0.7595, 0.9288, 0.8306], ["O", 0.846, 0.9059, 0.4776], ["Ga", 0.84, 0.546, 0.3282], ["Ga", 0.3198, 0.0876, 0.3547], ["O", 0.0896, 0.1258, 0.4655], ["H", 0.9372, 0.5645, 0.2427], ["H", 0.4146, 0.7243, 0.2598], ["H", 0.2943, 0.3671, 0.2269], ["H", 0.7925, 0.8618, 0.2123], ["H", 0.322, 0.532, 0.9013], ["H", 0.4693, 0.7966, 0.9208], ["H", 0.9048, 0.1162, 0.8993], ["H", 0.7898, 0.7235, 0.8426]]}, "definitions": "The barrier for holes is the channel's valence edge less the insulator's, and that for electrons is the insulator's conduction edge less the channel's. By our own rule, the glass's valence edge passes over one filled level for every 20 anions, which in oxides usually puts it 0.2 to 0.7 eV under the highest, and with nitrogen can put it further. Its conduction edge passes over up to as many empty levels that are spread over fewer than ten atoms.", "run_times": ["r²SCAN and HSE06 on the channel in our DFT code, 2 runs (3 to 12 atoms): 24 to 45 s each on 16 vCPUs (AMD EPYC, Intel Xeon).", "melt, quench and vibrations of the glass with PET-MAD, 6 runs (115 atoms): 2,088 to 3,039 s each on 4 vCPUs (AMD EPYC).", "r²SCAN relaxation of the glass in our DFT code, 6 runs (115 atoms): 258 to 354 s each on 16 vCPUs (AMD EPYC, Intel Xeon).", "levels of the glass in our DFT code, once with HSE06 and twice with dielectric-dependent PBE0, 6 runs (115 atoms): 352 to 759 s each on 16 vCPUs (AMD EPYC, Intel Xeon).", "melt and quench of the film with PET-MAD, 16 runs (147 atoms): 2,520 to 6,154 s each on 4 vCPUs (AMD EPYC).", "relaxation of the sheet on the film with PET-MAD and D3, 16 runs (183 atoms): 361 to 1,221 s each on 4 vCPUs (AMD EPYC, Intel Xeon).", "r²SCAN+rVV10 relaxation of the stack in our DFT code, 16 runs (183 atoms): 110 to 322 s each on 16 vCPUs (AMD EPYC, Intel Xeon)."]}